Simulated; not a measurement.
{"formula": "Sr2Cu3AuSb4", "space_group": "P-4m2", "property": "Bader charges", "method": {"name": "r²SCAN, with Bader's analysis of the density", "program": "our DFT code", "known_error": "In our tests on over 100 crystals, our DFT code's and VASP's mean charges of an element differed by 0.01 e in the median, and by about 0.3 e at most, in perchlorates, where our DFT code's match a calculation with all the electrons."}, "notes": ["Sites are numbered by element in the order of the structure's list, and are given only where an element's atoms differ by 0.05 e or more.", "A Bader charge is not an oxidation state: in a salt it's usually smaller, and in an alloy it also counts how the atoms share the space.", "Our own script averages the atoms' charges, and gives any maximum of the density on a bond between two like atoms of a non-metal or metalloid to those atoms.", "Electrons between the atoms, as in an electride, count as an atom's unless the density has a maximum there.", "The values leave out spin–orbit coupling."], "structure": {"cell": {"a": 4.623, "c": 10.868}, "sites": [["Sr", "2g", 0, 0.5, 0.2412], ["Cu", "1a", 0, 0, 0], ["Cu", "2g", 0, 0.5, 0.6269], ["Au", "1b", 0.5, 0.5, 0], ["Sb", "1c", 0.5, 0.5, 0.5], ["Sb", "1d", 0, 0, 0.5], ["Sb", "2g", 0, 0.5, 0.8622]], "relaxed_in": "r²SCAN", "starting_structure": "a calculated one from the Alexandria database"}, "values": {"mean_charges_e": {"Sr": 1.44, "Cu": -0.12, "Au": -0.74, "Sb": -0.45}, "charges_of_unlike_sites_e": {"Cu1": 0.02, "Cu2": -0.19, "Sb1": -0.38, "Sb2": -0.38, "Sb3": -0.51}, "mean_basin_volumes_Å3": {"Sr": 19.7, "Cu": 16.8, "Au": 25.3, "Sb": 29.3}}, "ground_state": {"method": "r²SCAN", "program": "our DFT code", "energy_above_hull_meV_per_atom": 43, "magnetic_order": "none"}, "run_times": {"this_property": ["Our DFT code, r²SCAN single point with Bader charges (10 atoms, 384 k-points): 40 s on 4 vCPUs (AMD EPYC)."]}}